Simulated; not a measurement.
{"formula": "Co4SnS8", "space_group": "F-43m", "property": "surface energy and band edges", "of": {"face": "(1 0 0)", "termination": "2 S, with 2 Co at 0.23 Å beneath it as cut"}, "method": {"name": "r²SCAN on a slab, with HSE06 for the band edges that are marked so", "program": "dft", "known_error": "In our tests on ten faces, ionisation energies were on average 0.4 eV off in HSE06 and 0.8 in r²SCAN, and up to 1.1 and 1.7 too low (MgO), and seven faces' affinities 0.3 and 0.4 eV off on average, and up to 0.9 and 1.2; the surface energy is untested."}, "notes": ["The slab has no spin, so any moment that Co would take up at the face is left out.", "The band edges are the crystal's own, and leave out the face's states in the gap.", "The cut breaks 8.4 Co–S (2.34 Å) bonds per nm², for the two new faces together.", "The slab is bare and stoichiometric. A learned potential (PET-OMat) chose its cut and starting positions, from which r²SCAN relaxed it, with its middle held. A reconstruction may have been missed.", "The values leave out spin–orbit coupling."], "caution": "Some of these results are doubtful; see the notes after them.", "structure": {"cell": {"a": 9.742}, "sites": [["Co", "16e", 0.3808, 0.3808, 0.3808], ["Sn", "4a", 0, 0, 0], ["S", "16e", 0.1429, 0.1429, 0.1429], ["S", "16e", 0.6075, 0.6075, 0.6075]], "relaxed_in": "r²SCAN", "starting_structure": "a calculated one from the Alexandria database", "slab": {"atoms": 65, "thickness_A": 24.4, "surface_cell": {"a": 6.89, "b": 6.89, "gamma": 90.0}}}, "values": {"surface_energy_J_per_m2": 0.36, "ionisation_energy_eV": 5.92, "electron_affinity_eV": 5.12, "ionisation_energy_hse06_eV": 6.36, "electron_affinity_hse06_eV": 4.92, "gap_at_face_eV": 0.54, "filled_surface_states_above_valence_top_eV": 0.26, "tensile_surface_stress_averaged_over_directions_N_per_m": 0.9, "outer_atoms_move_out_from_slab_middle_A": {"S": 0.01}}, "ground_state": {"method": "r²SCAN", "program": "dft", "energy_above_hull_meV_per_atom": 48, "magnetic_order": "none"}, "notes_on_the_results": {"notes": ["The band edges in HSE06 rest on its gap for the crystal, of 1.44 eV. If this gap lies between the filled and the empty d levels of Co, HSE06 may overstate it, since in pyrite it sets such levels over 1 eV farther apart than GW does (Zhang and Jiang, 2021, Front. Chem. 9, 747972).", "The remaining notes are on the crystal's structure and ground state.", "At its size, the gap in r²SCAN is typically 20 to 40% too narrow, by our tests, and can be under half the real one."]}, "run_times": {"this_property": ["The learned potential PET-OMat, first guess at the structure, which DFT may not use (13 atoms): 8 s on 4 vCPUs (AMD EPYC).", "The learned potential PET-OMat, screening and relaxations of candidate slabs, 3 runs (at most 128 atoms): from 63 s (1 face) to 4.3 min (7 faces) on 16 vCPUs, summing to 7.0 min.", "r²SCAN relaxation in a fixed cell (39 atoms, 16 k-points, cell with vacuum, 5 steps): 66 s on 4 vCPUs (Intel Xeon 6975P-C).", "r²SCAN relaxation in a fixed cell, 6 runs (cell with vacuum): from 20 s (26 atoms, 16 k-points, 6 steps) to 96 s (65 atoms, 12 k-points, 4 steps) on 16 vCPUs (Intel Xeon), summing to 5.7 min.", "r²SCAN single point, 8 runs: from 22 s (13 atoms, 175 k-points) to 3.4 min (13 atoms, 768 k-points) on 4 vCPUs, summing to 8.7 min.", "r²SCAN single point, 6 runs (cell with vacuum): from 24 s (26 atoms, 64 k-points) to 54 s (65 atoms, 15 k-points) on 16 vCPUs (Intel Xeon), summing to 3.4 min.", "r²SCAN single point with band energies, 2 runs (65 atoms, cell with vacuum): 64 s (25 k-points, bands at 10 k-points) and 1.9 min (15 k-points, bands at 14 k-points) on 16 vCPUs (Intel Xeon).", "r²SCAN single point with band energies, 2 runs (13 atoms, bands at 1 k-point): 15 s (4×4×4 k-mesh) and 17 s (5×5×5 k-mesh) on 4 vCPUs (Intel Xeon).", "HSE06 single point with band energies (13 atoms, 4×4×4 k-mesh, bands at 1 k-point): 32 s on 16 vCPUs (AMD EPYC).", "HSE06 single point, 3 runs (cell with vacuum): from 84 s (26 atoms, 9 k-points) to 2.9 min (39 atoms, 6 k-points) on 16 vCPUs (Intel Xeon), summing to 6.5 min.", "Together these used 7.6 vCPU-hours.", "These runs were for 3 cuts of its faces together."]}}